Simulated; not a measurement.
{"formula": "Ca2YOsO6", "space_group": "P2_1/c", "property": "magnetic ground state among collinear orders", "method": {"name": "r²SCAN", "program": "dft", "known_error": "On insulators without a U in our tests, it told rightly whether a magnet has a net moment or is an antiferromagnet in 124 of 135, missed measured ordered moments by 0.4 μB on average, and gave an order to 9 of 22 that really have none. Its competing phases and elements may have used any of our builds. Put on one zero, their energies agreed within 0.13 meV per atom in nine of ten, but about one magnetic run in fifty ended in another state."}, "notes": ["The moments are spins alone, and a site's is that within a sphere whose radius is about 0.4 of its atom's shortest bond. That holds only a third to three quarters of a 4d or 5d ion's spin.", "A label such as O1 counts that element's sites, in the structure's order.", "The values with spin–orbit coupling rest on a further run, with no atom moved and the spins started along c. All the others leave it out.", "With spin–orbit coupling a gap in r²SCAN is usually too narrow, so it needn't be nearer the real one than the gap without.", "The magnetic orders were compared without spin–orbit coupling, which is strong on Os, and can change which is lowest."], "caution": "Some of these results are doubtful; see the notes after them.", "values": {"magnetic_order": "antiferromagnetic", "kind_of_order_is_decided_in_this_method": true, "net_moment_μB_per_formula_unit": 0.0, "site_moments_μB": {"Os": [1.39, -1.39], "O1": [0.1, -0.1], "O2": [0.11, -0.11], "O3": [0.1, -0.1]}, "with_spin_orbit": {"sizes_of_spin_moments_μB": {"Os": 1.34}}, "without_it_on_the_same_k_points": {"sizes_of_spin_moments_μB": {"Os": 1.39}}, "list_of_orders": [{"order": "the ground state's order (spins opposed in none of the Os–Os pairs at 5.56 Å, all at 5.64 Å and none at 5.78 Å)", "energy_meV_per_magnetic_atom": -31}, {"order": "spins opposed in all of the Os–Os pairs at 5.56 Å, half at 5.64 Å and all at 5.78 Å", "energy_meV_per_magnetic_atom": -31}, {"order": "spins opposed in none of the Os–Os pairs at 5.56 Å, half at 5.64 Å and all at 5.78 Å", "energy_meV_per_magnetic_atom": -29}, {"order": "spins opposed in all of the Os–Os pairs at 5.56 Å, all at 5.64 Å and none at 5.78 Å", "energy_meV_per_magnetic_atom": -28}, {"order": "parallel spins", "energy_meV_per_magnetic_atom": 0}]}, "structure": {"cell": {"a": 5.556, "b": 5.78, "c": 9.696, "beta": 124.5}, "sites": [["Ca", "4e", 0.2653, 0.0562, 0.7488], ["Y", "2a", 0, 0, 0], ["Os", "2d", 0.5, 0, 0.5], ["O", "4e", 0.1576, 0.0452, 0.2681], ["O", "4e", 0.2683, 0.6856, 0.0544], ["O", "4e", 0.3836, 0.2169, 0.0623]], "relaxed_in": "r²SCAN", "starting_structure": "a calculated one from the Alexandria database"}, "ground_state": {"method": "r²SCAN", "program": "dft", "energy_above_hull_meV_per_atom": 4}, "notes_on_the_results": {"notes": ["By their coarse meshes of k-points, the list's energies can be several meV off.", "Spins are parallel out to 5.56 Å, and opposed in all of the Os–Os pairs at 5.64 Å and in all at 5.68 Å. The spins form alternating (001) layers, 4.0 Å apart.", "This is the lowest state found from nine collinear starts. The list's distances and energies, per Os, are from rougher runs with fewer k-points, on the structure relaxed from parallel spins. With the full k-points, and relaxed only where that promised a gain, this state lies 31 meV per Os below parallel spins. Relaxing this order promised next to no gain, so its structure is the one to which the parallel start relaxed. The list leaves out further states, from −24 up.", "By our own fit to the orders' energies, the couplings compete. So a non-collinear order, which this search leaves out, may be lower.", "Without a U, the gap in r²SCAN of a compound with moments on an open d shell can be several times too narrow."]}}